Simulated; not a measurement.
{"material": "Fm-3m Au(111) on Fd-3m TiW(111) [bcc (111)]", "family": "joints between two conductors", "design": {"substrate": "TiW", "film": "Au", "fit": 1}, "method": "One abrupt interface between two stoichiometric slabs in vacuum, at 0 K, with the film strained to the substrate. Indices are on the axes of each space group's standard setting. Each crystal was relaxed beforehand in r²SCAN+rVV10 in VASP. The learned potential PET-MAD ranked its faces and endings, and with D3 chose the arrangement, and but for magnetic metals and some other magnets set the film's thinning and inner displacements and each slab's far face, which DFT holds as they are. r²SCAN+rVV10 in our DFT code (PAW, 480 eV, dipole correction) relaxed up to 6 Å on each side of the interface, and the same atoms of each slab alone, for up to three pairs of endings. The values are those of the pair with the highest work of separation less the cost of its two cuts, which is the potential's less what the bare slabs gain in DFT.", "check_against_measurements": {"summary": "The works were compared with published values for 30 pairs. The 6 pairs of solid elements, whose values rest on estimated surface energies, were 0.27 J/m² off (root mean square), but the 24 of a metal on a carbide, nitride or boride, mostly measured as liquid drops and then raised by 28% (the median by which the solid metals' calculated surface energies exceed their liquids' measured surface tensions), were 1.3 J/m² too high on average, and their differences hardly beat predicting none (1.15 against 1.26 J/m²). The work functions of 41 faces, nearly all of elements, were 0.31 eV off, and 0.11 eV too low on average. Works between other compounds, and the distance, are unchecked. About a fifth of the library was added after this comparison: most of its magnets, ordered alloys and semimetals, every crystal of over 24 atoms, and those with Pr, Nd or a noble gas.", "properties": {"work of separation": {"bar": "missed, with an error in a change of 1.18 J/m², against a bar of 0.45 and 1.44 for predicting no change", "least_change_taken_as_resolved": "1.45 J/m²"}, "contact potential": {"bar": "missed, with an error in a change of 0.41 eV, against a bar of 0.30 and 0.82 for predicting no change", "least_change_taken_as_resolved": "0.45 eV"}}}, "warnings": ["Under this face, TiW's ordered cell has planes with unlike shares of Ti and W, where a random alloy's are alike. So its bare levels and the values belong to this ordering and ending, and needn't be the alloy's.", "TiW is a small ordered cell, which stands for a crystal whose mixed atoms are usually disordered.", "Nothing tests how far the two crystals would react in time, or whether this interface could be grown. Other faces, endings or oxygen contents can give very different values."], "caution": "Some of these results are doubtful; see the notes after them.", "substrate": {"formula": "TiW", "space_group": "Fd-3m", "lattice_lengths_A": [6.341, 6.341, 6.341], "face": "(111)", "cells_in_the_ending": 1, "outer_planes_before_relaxing": "Ti, W at 0.9 Å, W at 1.8 Å, Ti at 2.7 Å", "on_the_relaxed_bare_face": "each element's outermost atom lies at a depth of 0.0 Å for Ti and 1.0 Å for W", "bare_work_function_eV": 3.26}, "film": {"formula": "Au", "space_group": "Fm-3m", "lattice_lengths_A": [4.112, 4.112, 4.112], "face": "(111)", "cells_in_the_ending": 1, "outer_planes_before_relaxing": "Au, Au at 2.4 Å", "note": "The lattice lengths are the unstrained crystal's, and the bare levels the strained film's.", "bare_work_function_eV": 5.24}, "fit": "7 cells of Au(111) on 3 of TiW(111), with [12-3] along [1-21], in 52.2 Å² and 83 atoms; the film is strained by +1.0% and +1.0% in the plane and −1.4% along its normal", "values": {"work_of_separation_J_per_m2": 3.95, "shortest_distance_across_A": 2.59, "contact_potential_eV": 1.98}, "standard_errors": {"work_of_separation_J_per_m2": 0.01, "contact_potential_eV": 0.1, "shortest_distance_across_A": 0.02}, "definitions": {"work_of_separation_J_per_m2": "The energy to part the interface into two relaxed slabs, with the film still strained.", "shortest_distance_across_A": "The shortest distance between an atom of the substrate and one of the film.", "contact_potential_eV": "The film's work function less the substrate's, on the bare faces that join.", "standard_errors": "Rough allowances for tied endings, a field in a slab, charge in r²SCAN's bands or a semimetal's gap on the k-mesh. They aren't statistical, and leave out the method's own error."}, "search": ["the learned potential PET-MAD, with D3's dispersion, relaxed 48 placings of 3 pairs of endings, and has a work of separation of 4.24 J/m² for this one", "TiW ends, before relaxing and in one cell of its face, in Ti, W at 0.9 Å, W at 1.8 Å, Ti at 2.7 Å", "TiW's indices are on its ordered cell's axes, and its (111) is the (111) face of its parent bcc"], "other_endings": ["in the same DFT with TiW ending in Ti, Ti at 0.9 Å, W at 1.8 Å, W at 2.7 Å, which ranks 0.08 J/m² behind: contact potential +1.78 eV and work of separation 3.92 J/m², with a bare work function of 3.47 eV for TiW and Au–Ti nearest across (its joined cell's furthest atom, of Au, moved 1.77 Å; less sure, for a rearranged joined cell)", "in the same DFT with TiW ending in W, W at 0.9 Å, Ti at 1.8 Å, Ti at 2.7 Å, which ranks 0.79 J/m² behind: contact potential +0.79 eV and work of separation 3.40 J/m², with a bare work function of 4.46 eV for TiW and Au–W nearest across (its joined cell's furthest atom, of Au, moved 1.07 Å)", "another pair of endings ties with the first, in this ranking or in the potential's alone, so its values could have come first"], "bonding": "shortest distance across 2.59 Å (Au–Ti, the film's atom first); contacts within 1.17 times their covalent radii and 0.7 Å of both atoms' shortest: Au–Ti 32.5 per nm² at 2.59–3.02 Å, Au–W 28.7 per nm² at 2.71–3.25 Å", "structure": {"cell_A": [[0.0, 7.766, 0.0], [-6.726, -3.883, 0.0], [0.0, 0.0, 38.4]], "symbols": "Ti W W Ti Ti W W Ti Ti W W Ti Ti W W Ti Ti W W Ti Ti W W Ti Ti W W Ti Ti W W Ti Ti W W Ti Ti W W Ti Ti W W Ti Ti W W Ti Au Au Au Au Au Au Au Au Au Au Au Au Au Au Au Au Au Au Au Au Au Au Au Au Au Au Au Au Au Au Au Au Au Au Au", "substrate_atoms": 48, "positions_from_the_learned_potential_A": [[-4.48, -0.0, 6.72], [-2.24, 1.29, 7.71], [-4.48, 2.58, 8.41], [-4.48, -0.0, 9.38], [-2.24, 1.29, 10.33], [-4.48, 2.59, 11.22], [-4.48, 0.0, 12.13], [-2.24, 1.29, 13.04], [-4.48, 2.59, 13.96], [-4.48, 0.0, 14.87], [-2.24, 1.29, 15.78], [-4.47, 2.58, 16.7], [-4.48, 0.0, 17.69], [-2.24, 1.3, 18.5], [-4.45, 2.58, 19.4], [-2.24, 3.89, 20.57], [-6.72, 3.88, 6.72], [-4.48, 5.17, 7.71], [-6.72, -1.3, 8.41], [-6.73, 3.88, 9.38], [-4.48, 5.18, 10.33], [-0.0, 2.59, 11.22], [0.0, 0.0, 12.13], [-4.48, 5.18, 13.04], [0.0, 2.59, 13.96], [0.0, 0.0, 14.87], [-4.48, 5.18, 15.78], [-6.72, -1.28, 16.7], [-6.72, -3.88, 17.58], [-4.48, -2.58, 18.49], [-6.72, -1.25, 19.4], [-4.48, 0.01, 20.61], [-2.24, 3.88, 6.72], [-6.72, 1.29, 7.71], [-2.24, 6.47, 8.41], [-2.24, 3.88, 9.38], [-0.0, 5.18, 10.33], [-2.24, 6.47, 11.22], [-2.24, 3.88, 12.13], [-6.73, 1.29, 13.04], [-2.24, 6.47, 13.96], [-2.24, 3.88, 14.87], [-6.72, 1.3, 15.78], [-2.25, -1.3, 16.7], [-2.24, 3.89, 17.67], [-0.0, 5.18, 18.5], [-2.28, -1.3, 19.41], [-6.72, -3.87, 20.17], [-0.62, 4.45, 31.68], [-1.9, 5.56, 29.3], [-2.22, 3.9, 26.96], [-0.66, 4.55, 24.43], [-2.45, 6.32, 22.24], [-2.54, 2.23, 31.68], [-3.82, 3.34, 29.3], [-4.14, 1.68, 26.96], [-2.42, 2.24, 24.42], [-4.23, 2.5, 22.23], [-6.38, -2.21, 31.68], [-0.94, 2.78, 29.3], [-1.26, 1.12, 26.96], [-6.25, -2.04, 24.74], [-0.04, 2.86, 22.23], [-4.46, 0.01, 31.68], [-5.74, 1.12, 29.3], [-6.06, -0.54, 26.96], [-4.48, 0.02, 23.68], [-0.0, 5.35, 21.21], [-1.58, -0.54, 31.68], [-2.86, 0.56, 29.3], [-3.18, -1.1, 26.96], [-1.79, -0.5, 24.74], [-2.09, 1.22, 21.21], [-5.42, 2.79, 31.68], [-6.7, 3.89, 29.3], [-0.3, 6.11, 26.96], [-5.33, 2.61, 24.74], [-6.71, -3.88, 22.8], [-3.5, 5.0, 31.68], [-4.78, -1.65, 29.3], [-5.1, 4.45, 26.96], [-3.53, 4.92, 24.46], [-4.62, 5.1, 21.2]], "relaxed_positions_A": [[-4.48, -0.0, 6.72], [-2.24, 1.29, 7.71], [-4.48, 2.58, 8.41], [-4.48, -0.0, 9.38], [-2.24, 1.29, 10.33], [-4.48, 2.59, 11.22], [-4.48, 0.0, 12.13], [-2.24, 1.29, 13.04], [-4.48, 2.59, 13.96], [-4.48, 0.0, 14.87], [-2.24, 1.3, 15.78], [-4.47, 2.58, 16.69], [-4.48, 0.0, 17.68], [-2.25, 1.3, 18.51], [-4.45, 2.57, 19.4], [-2.23, 3.89, 20.59], [-6.72, 3.88, 6.72], [-4.48, 5.17, 7.71], [-6.72, -1.3, 8.41], [-6.73, 3.88, 9.38], [-4.48, 5.18, 10.33], [-0.0, 2.59, 11.22], [0.0, 0.0, 12.13], [-4.48, 5.18, 13.04], [0.0, 2.59, 13.96], [0.0, 0.0, 14.87], [-4.48, 5.18, 15.78], [-6.72, -1.28, 16.69], [-6.73, -3.88, 17.57], [-4.47, -2.58, 18.51], [-6.72, -1.26, 19.4], [-4.48, 0.01, 20.64], [-2.24, 3.88, 6.72], [-6.72, 1.29, 7.71], [-2.24, 6.47, 8.41], [-2.24, 3.88, 9.38], [-0.0, 5.18, 10.33], [-2.24, 6.47, 11.22], [-2.24, 3.88, 12.13], [-6.73, 1.29, 13.04], [-2.24, 6.47, 13.96], [-2.24, 3.88, 14.87], [-6.72, 1.29, 15.78], [-2.25, -1.3, 16.69], [-2.24, 3.89, 17.67], [0.01, 5.17, 18.51], [-2.26, -1.31, 19.4], [-6.72, -3.88, 20.24], [-0.62, 4.45, 31.68], [-1.91, 5.56, 29.29], [-2.23, 3.89, 26.96], [-0.69, 4.55, 24.43], [-2.41, 6.34, 22.25], [-2.55, 2.23, 31.68], [-3.83, 3.34, 29.29], [-4.15, 1.68, 26.96], [-2.42, 2.24, 24.43], [-4.26, 2.51, 22.24], [-6.39, -2.21, 31.68], [-0.95, 2.78, 29.29], [-1.27, 1.12, 26.96], [-6.23, -2.03, 24.75], [-0.03, 2.82, 22.24], [-4.47, 0.01, 31.68], [-5.75, 1.12, 29.29], [-6.07, -0.54, 26.96], [-4.47, 0.01, 23.66], [0.0, 5.31, 21.22], [-1.59, -0.54, 31.68], [-2.87, 0.56, 29.29], [-3.19, -1.1, 26.96], [-1.82, -0.5, 24.75], [-2.12, 1.23, 21.21], [-5.43, 2.79, 31.68], [-6.71, 3.89, 29.29], [-0.31, 6.11, 26.96], [-5.34, 2.57, 24.75], [-6.71, -3.88, 22.83], [-3.51, 5.0, 31.68], [-4.79, -1.66, 29.29], [-5.11, 4.45, 26.96], [-3.55, 4.89, 24.44], [-4.59, 5.11, 21.21]], "largest_force_eV_per_A": 0.012}, "notes_on_the_results": {"warnings": ["The joined cell has rearranged, moving an atom of Au in Au by 1.5 Å, and another search could end elsewhere."]}, "run_times": ["structure search with the learned potential PET-MAD and D3 (83 atoms): 207 s on 16 vCPUs (AMD EPYC).", "r²SCAN+rVV10 relaxation of a slab in our DFT code, 7 runs (35 to 83 atoms): 79 to 825 s each on 16 vCPUs (Intel Xeon).", "r²SCAN+rVV10 single point of a slab in our DFT code, 7 runs (35 to 83 atoms): 43 to 531 s each on 16 vCPUs (Intel Xeon)."]}